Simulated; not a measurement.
{"formula": "C6H8N2O6", "space_group": "P-1", "property": "electric field gradients and quadrupole couplings", "method": {"name": "r²SCAN+rVV10", "program": "dft", "known_error": "In our tests on 74 crystals, 83 quadrupole couplings of various elements lay typically 10% from the measured ones, and within 25% four times in five, though small ones can be far off."}, "notes": ["The gradients are for atoms at rest. Vzz is the tensor's principal value of largest size. A coupling is the size of eQVzz/h, for the isotope's tabulated quadrupole moment Q (Stone, IAEA, INDC(NDS)-0833, 2021). A site's number counts its element's sites in the structure's order.", "Our tests had no ²H, and no ¹⁴N in a molecule. Where water or a CH₃, NH₃ or NH₄ group turns, a measured coupling is an average, and can be far smaller.", "The remaining notes are on the crystal's structure and ground state.", "In a crystal of molecules, the gap in r²SCAN+rVV10 was typically 35 to 45% narrower than by G₀W₀ in our tests."], "caution": "Some of these results are doubtful; see the notes after them.", "structure": {"cell": {"a": 6.276, "b": 7.268, "c": 9.712, "alpha": 100.7, "beta": 95.54, "gamma": 112.83}, "sites": [["C", "2i", 0.0363, 0.0397, 0.1871], ["C", "2i", 0.2041, 0.1303, 0.8754], ["C", "2i", 0.2116, -0.0035, 0.2528], ["C", "2i", 0.2865, 0.3779, 0.2323], ["C", "2i", 0.3724, 0.868, 0.6165], ["C", "2i", 0.4267, 0.1622, 0.3089], ["H", "2i", 0.0545, 0.7196, 0.5042], ["H", "2i", 0.1435, 0.7081, 0.9308], ["H", "2i", 0.2076, 0.1766, 0.5743], ["H", "2i", 0.1813, 0.8418, 0.2594], ["H", "2i", 0.2271, 0.5313, 0.9408], ["H", "2i", 0.2843, 0.4155, 0.6025], ["H", "2i", 0.3191, 0.5323, 0.2222], ["H", "2i", 0.5204, 0.1879, 0.9719], ["O", "2i", 0.1698, 0.2812, 0.5419], ["O", "2i", 0.2011, 0.6974, 0.5451], ["O", "2i", 0.2505, 0.306, 0.8643], ["O", "2i", 0.2421, 0.6661, 0.9918], ["O", "2i", 0.3472, 0.0694, 0.9386], ["O", "2i", 0.3797, 0.0414, 0.6275], ["N", "2i", 0.0731, 0.2299, 0.176], ["N", "2i", 0.4646, 0.3526, 0.299]], "relaxed_in": "r²SCAN+rVV10", "starting_structure": "a measured one from the Crystallography Open Database"}, "values": {"sites": {"C1": {"Vzz_1e21_V_per_m2": 3.1, "asymmetry": 0.52}, "C2": {"Vzz_1e21_V_per_m2": 3.56, "asymmetry": 0.55}, "C3": {"Vzz_1e21_V_per_m2": 3.62, "asymmetry": 0.13}, "C4": {"Vzz_1e21_V_per_m2": 3.35, "asymmetry": 0.82}, "C5": {"Vzz_1e21_V_per_m2": 3.58, "asymmetry": 0.58}, "C6": {"Vzz_1e21_V_per_m2": 3.14, "asymmetry": 0.48}, "H1": {"Vzz_1e21_V_per_m2": 1.48, "asymmetry": 0.22, "isotope": "2H", "quadrupole_coupling_size_MHz": 0.102, "highest_NQR_line_MHz": 0.082}, "H2": {"Vzz_1e21_V_per_m2": 3.21, "asymmetry": 0.12, "isotope": "2H", "quadrupole_coupling_size_MHz": 0.222, "highest_NQR_line_MHz": 0.173}, "H3": {"Vzz_1e21_V_per_m2": 3.71, "asymmetry": 0.12, "isotope": "2H", "quadrupole_coupling_size_MHz": 0.256, "highest_NQR_line_MHz": 0.2}, "H4": {"Vzz_1e21_V_per_m2": 2.88, "asymmetry": 0.03, "isotope": "2H", "quadrupole_coupling_size_MHz": 0.199, "highest_NQR_line_MHz": 0.151}, "H5": {"Vzz_1e21_V_per_m2": 3.59, "asymmetry": 0.11, "isotope": "2H", "quadrupole_coupling_size_MHz": 0.248, "highest_NQR_line_MHz": 0.193}, "H6": {"Vzz_1e21_V_per_m2": 3.1, "asymmetry": 0.15, "isotope": "2H", "quadrupole_coupling_size_MHz": 0.215, "highest_NQR_line_MHz": 0.169}, "H7": {"Vzz_1e21_V_per_m2": 2.72, "asymmetry": 0.08, "isotope": "2H", "quadrupole_coupling_size_MHz": 0.188, "highest_NQR_line_MHz": 0.144}, "H8": {"Vzz_1e21_V_per_m2": 1.23, "asymmetry": 0.22, "isotope": "2H", "quadrupole_coupling_size_MHz": 0.085, "highest_NQR_line_MHz": 0.068}, "O1": {"Vzz_1e21_V_per_m2": -14.0, "asymmetry": 0.68, "isotope": "17O", "quadrupole_coupling_size_MHz": 8.64, "highest_NQR_line_MHz": 2.41}, "O2": {"Vzz_1e21_V_per_m2": 11.6, "asymmetry": 0.24, "isotope": "17O", "quadrupole_coupling_size_MHz": 7.19, "highest_NQR_line_MHz": 2.13}, "O3": {"Vzz_1e21_V_per_m2": -14.9, "asymmetry": 0.17, "isotope": "17O", "quadrupole_coupling_size_MHz": 9.25, "highest_NQR_line_MHz": 2.76}, "O4": {"Vzz_1e21_V_per_m2": -12.7, "asymmetry": 0.77, "isotope": "17O", "quadrupole_coupling_size_MHz": 7.84, "highest_NQR_line_MHz": 2.16}, "O5": {"Vzz_1e21_V_per_m2": 11.6, "asymmetry": 0.22, "isotope": "17O", "quadrupole_coupling_size_MHz": 7.17, "highest_NQR_line_MHz": 2.13}, "O6": {"Vzz_1e21_V_per_m2": -14.0, "asymmetry": 0.22, "isotope": "17O", "quadrupole_coupling_size_MHz": 8.7, "highest_NQR_line_MHz": 2.58}, "N1": {"Vzz_1e21_V_per_m2": -9.11, "asymmetry": 0.32, "Vzz_axis": "at 58° to its shortest bond (to C)", "isotope": "14N", "quadrupole_coupling_size_MHz": 4.5, "highest_NQR_line_MHz": 3.74}, "N2": {"Vzz_1e21_V_per_m2": -9.25, "asymmetry": 0.34, "Vzz_axis": "at 58° to its shortest bond (to C)", "isotope": "14N", "quadrupole_coupling_size_MHz": 4.57, "highest_NQR_line_MHz": 3.82}}}, "ground_state": {"method": "r²SCAN+rVV10", "program": "dft", "energy_above_hull_meV_per_atom": 162, "magnetic_order": "none"}, "notes_on_the_results": {"notes": ["By Löwdin's projections, N1's p orbital along the axis of Vzz holds 1.58 electrons, and the two across it 1.15 each on average; N2's p orbital along the axis of Vzz holds 1.58 electrons, and the two across it 1.14 each on average. These counts move charge from anions to cations, so they compare only between sites with like neighbours, and to about 0.03 electron. In our tests such counts followed large changes of a gradient, but not always those of about 10%.", "Where the asymmetry is near 1, Vzz's sign and axis say little.", "The remaining notes are on the crystal's structure and ground state.", "Its volume ends 9% smaller and its cell's c ends 9% shorter than in the measured structure from which it began. The calculation leaves out thermal and zero-point expansion."]}, "run_times": {"this_property": ["r²SCAN+rVV10 single point with electric field gradients (44 atoms, 120 k-points): 21 s on 16 vCPUs (AMD EPYC).", "r²SCAN+rVV10 single point (44 atoms, 120 k-points): 30 s on 16 vCPUs (AMD EPYC).", "Together these used 14 vCPU-minutes."]}}